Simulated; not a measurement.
{"formula": "Tl3Pu3HfS8", "space_group": "R-3m", "property": "Bader charges", "method": {"name": "r²SCAN+rVV10, with Bader's analysis of the density", "program": "our DFT code", "known_error": "In our tests on over 100 crystals, our DFT code's and VASP's mean charges of an element differed by 0.01 e in the median, and by about 0.3 e at most, in perchlorates, where our DFT code's match a calculation with all the electrons."}, "notes": ["A Bader charge is not an oxidation state: in a salt it's usually smaller, and in an alloy it also counts how the atoms share the space.", "Our own script averages the atoms' charges, and gives any maximum of the density on a bond between two like atoms of a non-metal or metalloid to those atoms.", "The values leave out spin–orbit coupling.", "The remaining notes are on the crystal's structure and ground state.", "A partly filled 5f shell has several states in r²SCAN, and a calculation can end in one that is up to 0.1 eV per atom above the lowest, with another gap and another ranking of the magnetic orders.", "r²SCAN puts the filled 5f levels of plutonium too high and the empty ones too low, so the real gap may be much wider than r²SCAN's.", "With spin–orbit coupling a gap in r²SCAN+rVV10 is usually too narrow, so it needn't be nearer the real one than the gap without.", "r²SCAN+rVV10 can choose the wrong magnetic order, or give one to a crystal that really has none."], "caution": "The crystal's structure or ground state is in some doubt; see the notes after the results.", "structure": {"cell": {"a": 8.015, "c": 22.291}, "sites": [["Tl", "9d", 0.5, 0, 0.5], ["Pu", "9e", 0.5, 0, 0], ["Hf", "3a", 0, 0, 0], ["S", "6c", 0, 0, 0.2657], ["S", "18h", 0.1541, 0.8459, 0.0642]], "relaxed_in": "r²SCAN+rVV10", "starting_structure": "a calculated one from the Alexandria database"}, "values": {"mean_charges_e": {"Tl": 0.63, "Pu": 1.8, "Hf": 2.24, "S": -1.19}, "mean_basin_volumes_Å3": {"Tl": 30.8, "Pu": 20.5, "Hf": 12.6, "S": 29.4}}, "ground_state": {"method": "r²SCAN+rVV10", "program": "our DFT code", "energy_above_hull_meV_per_atom": 27, "magnetic_order": "antiferromagnetic", "kind_of_order_is_decided_in_this_method": false}, "notes_on_the_results": {"notes": ["The basins leave out 3% of the cell, where the density is under 0.001 electrons per bohr³.", "The remaining notes are on the crystal's structure and ground state.", "The ground state's moments on plutonium are the spins alone, without the orbital moments that spin–orbit coupling brings. The real moments on plutonium, and their order, may be quite different, or they may vanish.", "The magnetic order is undecided, since the lowest states are too close to rank with confidence.", "The ground state's band edges weren't searched for again with spin–orbit coupling, so its gap with that may be too wide."]}, "run_times": {"this_property": ["Our DFT code, r²SCAN+rVV10 single point with Bader charges (30 atoms, 50 k-points, spin-polarised): 94 s on 16 vCPUs (Intel Xeon)."]}}